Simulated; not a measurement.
{"formula": "AgIn3P2Te2", "space_group": "P-4m2", "property": "Raman spectrum", "method": {"name": "harmonic modes at Γ, from force constants by displacements in r²SCAN+rVV10, and Born charges and Raman tensors by perturbation theory in r²SCAN, with Placzek's formula for a powder's areas at 532 nm and 300 K, off resonance", "program": "The DFT code, with our own scripts for the modes, their symmetries and their areas", "known_error": "In our tests on 40 insulators, half of 110 measured Raman lines were met within 1.4%, and nine in ten within 7%."}, "notes": ["Strongest means of largest area. Widths aren't calculated, and a narrow line may stand taller.", "Only a few kinds of bond are examined in naming a mode's motion, so it may also stretch others.", "The values leave out spin–orbit coupling.", "The remaining notes are on the crystal's structure and ground state.", "The ground state's two gaps alone don't show whether spin–orbit coupling has inverted the bands.", "r²SCAN+rVV10 puts Cu's and Ag's filled d levels too high, so such a compound's gap is typically 0.6 to 1.1 eV too narrow, and can close.", "With spin–orbit coupling a gap in r²SCAN+rVV10 is usually too narrow, unless the bands are inverted, so it needn't be nearer the real one than the gap without."], "caution": "Some of these results are doubtful; see the notes after them.", "values": {"lines_allowed_by_symmetry": 14, "strongest_line_cm-1": null, "strongest_line_percent_of_area": null, "strongest_line_efficiency_1e-9_per_cm_per_sr": null, "total_efficiency_1e-9_per_cm_per_sr": null, "lines": [{"frequency_cm-1": 23, "symmetry": "E", "area_percent_of_strongest": null, "kinetic_energy_and_motion": "Ag 41%, Te 36%, In 20%"}, {"frequency_cm-1": 46, "symmetry": "E", "area_percent_of_strongest": null, "kinetic_energy_and_motion": "In 70%, Te 22%"}, {"frequency_cm-1": 64, "symmetry": "E", "area_percent_of_strongest": null, "kinetic_energy_and_motion": "In 84%"}, {"frequency_cm-1": 86, "symmetry": "A1", "area_percent_of_strongest": null, "kinetic_energy_and_motion": "Te 51%, In 46%"}, {"frequency_cm-1": 97, "symmetry": "B2", "area_percent_of_strongest": null, "kinetic_energy_and_motion": "Ag 49%, In 37%"}, {"frequency_cm-1": 132, "symmetry": "E", "area_percent_of_strongest": null, "kinetic_energy_and_motion": "Te 55%, Ag 44%; stretches Ag–Te"}, {"frequency_cm-1": 135, "symmetry": "B2", "area_percent_of_strongest": null, "kinetic_energy_and_motion": "Ag 36%, In 32%, Te 31%; stretches Ag–Te"}, {"frequency_cm-1": 166, "symmetry": "E", "area_percent_of_strongest": null, "kinetic_energy_and_motion": "In 50%, Te 50%"}, {"frequency_cm-1": 180, "symmetry": "A1", "area_percent_of_strongest": null, "kinetic_energy_and_motion": "Te 49%, In 46%"}, {"frequency_cm-1": 184, "symmetry": "B2", "area_percent_of_strongest": null, "kinetic_energy_and_motion": "In 69%, Te 29%"}, {"frequency_cm-1": 294, "symmetry": "E", "area_percent_of_strongest": null, "kinetic_energy_and_motion": "P 82%, In 18%; stretches In–P"}, {"frequency_cm-1": 300, "symmetry": "B2", "area_percent_of_strongest": null, "kinetic_energy_and_motion": "P 83%, In 17%; stretches In–P"}, {"frequency_cm-1": 305, "symmetry": "E", "area_percent_of_strongest": null, "kinetic_energy_and_motion": "P 87%; stretches In–P"}, {"frequency_cm-1": 310, "symmetry": "A1", "area_percent_of_strongest": null, "kinetic_energy_and_motion": "P 91%; stretches In–P"}], "optical_modes_by_where_symmetry_allows_them": {"Raman": "3A1", "Raman and infrared": "4B2 + 7E"}, "mean_electronic_permittivity": 10.35}, "structure": {"cell": {"a": 4.301, "c": 12.629}, "sites": [["Ag", "1a", 0, 0, 0], ["In", "1d", 0, 0, 0.5], ["In", "2f", 0.5, 0.5, 0.2755], ["P", "2g", 0, 0.5, 0.3877], ["Te", "2g", 0, 0.5, 0.8642]], "relaxed_in": "r²SCAN+rVV10", "starting_structure": "a calculated one, made by putting other elements into a structure from the Materials Project or the Crystallography Open Database and relaxing it with the learned potential PET-OMat"}, "ground_state": {"method": "r²SCAN+rVV10", "program": "dft", "energy_above_hull_meV_per_atom": 25, "magnetic_order": "none"}, "notes_on_the_results": {"notes": ["In r²SCAN+rVV10 the least direct gap is only 0.33 eV, under our limit of 0.7 eV, below which a response of third order depends strongly on the gap, and may not be converged. So the lines' areas are unsettled, and nothing that rests on them counts as a value.", "Its lines under 50 cm⁻¹ aren't counted among the strongest, in the shares or in the efficiencies. They lie close to the laser's own line, and their areas go nearly as the inverse square of an unsure frequency. As calculated, and in percent of the strongest line above 50 cm⁻¹, those areas are under 1 at 23 and 17 at 46 cm⁻¹.", "By the unsettled areas, the line of largest area above 50 cm⁻¹, at 180 cm⁻¹ and of symmetry A1, has an efficiency of 28157 × 10⁻⁹ per cm and steradian, and 64% of the area of all the transverse lines above 50 cm⁻¹. Together, they have 44048 × 10⁻⁹ per cm and steradian.", "In the vibration at 180 cm⁻¹, with the largest move of an atom taken as 0.1 Å, the first-order changes of length include +0.02 to +0.04 Å for In–P (2.57 to 2.58 Å long), +0.06 Å for Ag–Te (2.75 Å long) and −0.13 Å for In–Te (2.78 Å long).", "For the three strongest lines above 50 cm⁻¹ by the unsettled areas, the sites with at least 15% of the kinetic energy are: Te (49%) and In2 (46%) in the A1 line at 180 cm⁻¹; Te (51%) and In2 (46%) in the A1 line at 86 cm⁻¹; P (91%) in the A1 line at 310 cm⁻¹. An element's sites are numbered in the structure's order.", "With a least direct gap of only 0.33 eV in r²SCAN+rVV10, the Raman strengths are rough, and in our test a gap of 1.2 eV gave ZnO the wrong strongest line. They grow fast as a gap narrows, so any error in the gap shows in them, and a laser of 2.33 eV that is near the real gap, or above it, gives other strengths, by resonance.", "Polar modes are given at their transverse frequencies, with only the Raman area that is scattered within about 15 cm⁻¹ of those. Their longitudinal and oblique waves scatter at other frequencies, up to 316 cm⁻¹, and are left out of the lines, the total and the shares.", "A separate calculation of its harmonic spectrum, by frozen waves, found no imaginary mode at its own wavevectors."]}, "run_times": {"this_property": ["r²SCAN+rVV10 finite-difference Γ-point phonons with their ground state (8 atoms, 144 k-points): 72 s on 16 vCPUs (AMD EPYC).", "r²SCAN DFPT permittivity and Born charges with their ground state (8 atoms, 144 k-points, 1,125-point k-mesh for the density and further k-points of its own for the field's response): 57 s on 16 vCPUs (AMD EPYC).", "r²SCAN DFPT Raman tensors and χ⁽²⁾ with their ground state (8 atoms, 72 k-points, 2,400-point k-mesh for the density and further k-points of its own for the field's response): 9.7 min on 16 vCPUs (AMD EPYC).", "Together these used 3.2 vCPU-hours."]}}